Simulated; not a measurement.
{"formula": "InAlSb2", "space_group": "R3m", "property": "point defect", "of": {"defect": "Sb vacancy", "site": ["Sb", "3a", 0, 0, 0.6199]}, "method": {"name": "HSE06 supercell at one k-point, with the atoms held where r²SCAN+rVV10 left them after a search in PBEsol, and corrected for its size", "program": "VASP 6.6.1, with our DFT code for the band gap and the permittivities, and pydefect 0.10.1 for the correction", "known_error": "Seven anion vacancies' levels were 0.5 eV from measured ones on average."}, "notes": ["Charges from +3 to −3 were calculated, in a supercell of 48 atoms whose images lie 11.9 Å apart. There, at one mean-value k-point, away from Γ, VASP relaxed 21 defect structures with PBEsol, and then, with r²SCAN+rVV10, the best at each charge that the defect held. A relaxation stops, often at its first step in the second functional, once it is predicted to gain under 4 meV more in the first or 8 meV in the second, and that gain is counted. One that runs out of steps may have up to 50 meV left. The size correction (after Kumagai and Oba) uses a static permittivity of 13.6 to 13.7 by axis. Of two sites it is on the one that is lowest at a charge of +3, by 0.63 eV in PBEsol. Its other charges were started only there, and on another site its levels may differ.", "Only the nearest neighbours are listed, so longer bonds may be left out.", "The remaining notes are on the crystal's structure and ground state.", "Without spin–orbit coupling, a narrow gap in r²SCAN+rVV10 of a compound of Sb, Te, Hg or Tl can be too wide as well as too narrow.", "With spin–orbit coupling a gap in r²SCAN+rVV10 is usually too narrow, so it needn't be nearer the real one than the gap without."], "caution": "Some of these results are doubtful; see the notes after them.", "structure": {"cell": {"a": 4.48, "c": 21.959}, "sites": [["In", "3a", 0, 0, 0], ["Al", "3a", 0, 0, 0.4989], ["Sb", "3a", 0, 0, 0.1285], ["Sb", "3a", 0, 0, 0.6199]], "relaxed_in": "r²SCAN+rVV10", "starting_structure": "a calculated one from the Alexandria database"}, "values": {"host_band_gap_eV": 1.16, "stable_charges": [1, 0, -1, -3], "further_charges_may_be_stable": true, "transition_levels": [{"charges": "+1/0", "above_valence_band_eV": 0.36, "below_conduction_band_eV": 0.8}, {"charges": "0/-1", "above_valence_band_eV": 0.51, "below_conduction_band_eV": 0.65}, {"charges": "-1/-3", "above_valence_band_eV": 1.1, "below_conduction_band_eV": 0.06}]}, "ground_state": {"method": "r²SCAN+rVV10", "program": "our DFT code", "energy_above_hull_meV_per_atom": 15, "magnetic_order": "none"}, "notes_on_the_results": {"notes": ["VASP then ran HSE06 on five of the defect's structures and on the perfect cell, with the atoms held. Those are the states that were stable in r²SCAN or might become so, and the hybrid hasn't tested any other charge. The valence-band top is the perfect cell's highest level, moved by r²SCAN's step from its k-point to the true top, and the gap of 1.2 eV is HSE06's by our DFT code. These values leave out spin–orbit coupling, which narrows the ground state's gap by 0.22 eV.", "As the Fermi level rises through the gap, the defect's charge seems to go from +1 to 0, then −1, then −3. (+1/0) lies 0.36 eV above the valence-band top and 0.80 eV below the conduction-band bottom. (0/−1) lies 0.51 eV above the valence-band top and 0.65 eV below the conduction-band bottom. (−1/−3) lies 1.10 eV above the valence-band top and 0.06 eV below the conduction-band bottom. It takes more than one electron at once, but there the charge −2 lies 0.01 eV higher, so near that a negative U isn't shown.", "Counting from the valence-band top, the study from r²SCAN+rVV10's energies, in the same gap, has (+1/0) at 0.14 eV; (0/−1) at 0.35 eV; (−1/−2) at 0.98 eV; (−2/−3) at 1.06 eV.", "At a charge of +1, its nearest Al (at first 2.66 Å away) moves about 0.3 Å outwards, and its 3 nearest In (at first 2.78 Å away) move by up to 0.4 Å outwards and 0.7 Å inwards. At a charge of 0, with one unpaired electron and 43% of the atoms' spin on two In, one In atom nearby moves 1.0 Å towards the site, and then has 3 Sb at 2.96 to 2.99 Å and 2 In at 3.10 Å, while 2 other In atoms move 0.6 Å towards the site. At a charge of −1, one In atom nearby moves 1.0 Å towards the site, and then has 3 Sb at 2.87 to 3.19 Å, 1 Al at 3.22 Å and 1 In at 3.26 Å, while 2 other In atoms move 0.7 to 0.9 Å towards the site. At a charge of −3, one In atom nearby moves 1.1 Å towards the site, and then has 3 Sb at 2.89 to 3.30 Å, 2 In at 3.04 to 3.35 Å and 1 Al at 3.09 Å, while 2 other In atoms move 0.8 to 1.1 Å towards the site.", "That near the conduction-band bottom, and at so high a charge, (−1/−3) may not lie in the gap at all, given the error of the correction for the cell's size.", "The study in r²SCAN has these doubts, which the hybrid hasn't tested. A separate search, for the crystal's doping limits, found this defect lower, with a formation energy at the valence-band top of 4.07 eV at a charge of −3, though perhaps on another site. So a stable charge or a level may be missing or wrong here.", "The charge 0 is stable by only 0.08 eV, which is within this method's error, so it may not be stable at all.", "The remaining notes are on the crystal's structure and ground state.", "The crystal lies 15 meV per atom above another structure of this formula, one from Alexandria in space group I-42d."]}, "run_times": {"this_property": ["Our DFT code, r²SCAN single point, 2 runs (4 atoms): 4 s (108 k-points) and 7 s (338 k-points) on 4 vCPUs (AMD EPYC).", "Our DFT code, r²SCAN single point with band energies, 3 runs (4 atoms, 196 k-points): from 6 s (bands at 3 k-points) to 10 s (bands at 98 k-points) on 4 vCPUs (AMD EPYC), summing to 25 s.", "Our DFT code, HSE06 single point (4 atoms, 108 k-points): 15 s on 16 vCPUs (AMD EPYC).", "Our DFT code, r²SCAN DFPT Γ-point phonons, permittivity and Born charges with their ground state (4 atoms, 196 k-points, 9×9×9 k-mesh for the density and further k-points of its own for the field's response): 57 s on 16 vCPUs (AMD EPYC).", "pydefect, finite-size charge corrections, 28 runs: 2 s each on 4 vCPUs, summing to 56 s.", "Its runs, timed or not, include those on the perfect crystal, and the semilocal search for the defect's structures."]}}